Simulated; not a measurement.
{"formula": "K4InPu3O12", "space_group": "I4/mmm", "property": "band gap", "method": {"name": "HSE06, without phonons or spin–orbit coupling", "program": "dft", "known_error": "We have no test on such magnets, and in our tests on four magnetic dioxides of actinides HSE06 missed the measured gap by 0.3 eV on average."}, "notes": ["HSE06 with spin–orbit coupling isn't set up here for magnets.", "Spin–orbit coupling, which is left out, splits a partly filled f shell, and may change this gap markedly.", "The remaining notes are on the crystal's structure and ground state.", "A partly filled 5f shell has several states in r²SCAN, and a calculation can end in one that is up to 0.1 eV per atom above the lowest, with another gap and another ranking of the magnetic orders. An order of the 5f electrons can distort a crystal far more here than it really does: in our tests it strained a cubic one by 3.5%.", "r²SCAN puts the filled 5f levels of plutonium too high and the empty ones too low, so the real gap may be much wider than r²SCAN's, as it was by 1.5 to 2 eV in our tests of three dioxides.", "The ground state's band edges weren't searched for again with spin–orbit coupling, so its gap with that may be too wide. The ground state's two gaps alone don't show whether spin–orbit coupling has inverted the bands.", "r²SCAN can choose the wrong magnetic order, or give one to a crystal that really has none."], "caution": "The crystal's structure or ground state is in some doubt; see the notes after the results.", "structure": {"cell": {"a": 8.442, "c": 8.443}, "sites": [["K", "8f", 0.25, 0.25, 0.25], ["In", "2a", 0, 0, 0], ["Pu", "2b", 0, 0, 0.5], ["Pu", "4c", 0, 0.5, 0], ["O", "4d", 0, 0.5, 0.25], ["O", "4e", 0, 0, 0.258], ["O", "8i", 0.2622, 0, 0], ["O", "8j", 0.2655, 0.5, 0]], "relaxed_in": "r²SCAN", "starting_structure": "a calculated one from the Alexandria database"}, "values": {"band_gap_eV": 1.98, "gap_type": null, "least_direct_gap_eV": null, "band_gap_with_spin_orbit_eV": null}, "ground_state": {"method": "r²SCAN", "program": "dft", "energy_above_hull_meV_per_atom": 43, "band_gap_eV": 0.56, "band_gap_with_spin_orbit_eV": 0.17, "magnetic_order": "antiferromagnetic", "kind_of_order_is_decided_in_this_method": false}, "notes_on_the_results": {"notes": ["Whether the gap is direct is left open, since the calculated cell, of 40 atoms, is nearly 8 copies of a smaller one, whose bands it folds together.", "The remaining notes are on the crystal's structure and ground state.", "The crystal's relaxation began in space group Im-3m with 20 atoms in the primitive cell, and didn't keep that symmetry.", "The ground state's moments on plutonium are the spins alone, without the orbital moments that spin–orbit coupling brings. The real moments on plutonium, and their order, may be quite different, or they may vanish.", "The magnetic order is undecided, since the lowest states are too close to rank with confidence."]}, "run_times": {"this_property": ["HSE06 single point with band energies, 2 runs (40 atoms, 16 k-points, bands at 3 k-points, spin-polarised): 5.7 to 7.0 min each on 32 vCPUs (AMD EPYC).", "PBEsol+U single point, 2 runs (40 atoms, 4 k-points, spin-polarised): 16 to 18 s each on 4 vCPUs (AMD EPYC).", "PBEsol+U search for the lowest filling of the orbitals (40 atoms, 4 k-points, spin-polarised, light settings): 2.8 min on 4 vCPUs (AMD EPYC).", "Together these used 7.0 vCPU-hours."]}}